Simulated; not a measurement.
{"formula": "YTi4Ru5", "space_group": "P4/mmm", "property": "plasma frequency and Fermi velocity", "method": {"name": "r²SCAN", "program": "The DFT code and BoltzTraP2 26.3.1", "known_error": "In our tests on 28 metals, its plasma frequencies missed the measured ones by 13% in the median and were mostly too high, most of all in the magnets Fe and FeSn, at 1.7 and 2.6 times the measured."}, "notes": ["BoltzTraP2 interpolated the bands from 891 irreducible k-points. The sums over the Fermi surface are at 300 K, without spin–orbit coupling. The plasma frequency is Drude's, unscreened. All electrons are taken to have one mean free path λ, which isn't calculated. Correlations that make electrons heavier are left out."], "values": {"plasma_frequency_eV": 4.14, "rms_fermi_velocity_1e5_m_per_s": 6.16, "resistivity_times_mean_free_path_1e-16_ohm_m2": 18.9, "lowest_plasma_frequency_eV": 3.27, "highest_plasma_frequency_eV": 4.52, "resistivity_times_mean_free_path_along_best_axis_1e-16_ohm_m2": 16.4, "resistivity_times_mean_free_path_along_worst_axis_1e-16_ohm_m2": 27.5}, "structure": {"cell": {"a": 3.11, "c": 15.913}, "sites": [["Y", "1a", 0, 0, 0], ["Ti", "2g", 0, 0, 0.2102], ["Ti", "2g", 0, 0, 0.4036], ["Ru", "1d", 0.5, 0.5, 0.5], ["Ru", "2h", 0.5, 0.5, 0.1232], ["Ru", "2h", 0.5, 0.5, 0.3106]], "relaxed_in": "r²SCAN", "starting_structure": "a calculated one from the Alexandria database"}, "ground_state": {"method": "r²SCAN", "program": "dft", "energy_above_hull_meV_per_atom": 31, "magnetic_order": "none"}, "notes_on_the_results": {"notes": ["The plasma frequency is 4.52 eV in the ab plane and 3.27 along c, with a root mean square of 4.14. On their own k-mesh, these sums have 0.27 states per eV and atom at the Fermi level.", "The resistivity times λ is 16.4 × 10⁻¹⁶ Ω m² in the ab plane and 27.5 along c, with a harmonic mean of 18.9."]}, "run_times": {"this_property": ["r²SCAN single point with band energies (10 atoms, 324 k-points, bands at 63 k-points): 18 s on 4 vCPUs (AMD EPYC).", "r²SCAN single point with band energies, 6 runs (10 atoms, 324 k-points): from 8 s (bands at 144 k-points) to 19 s (bands at 320 k-points) on 16 vCPUs (AMD EPYC), summing to 83 s.", "BoltzTraP2, band interpolation and Boltzmann transport, 4 runs (10 atoms, 8 bands): from 5 s (63 irreducible k-points) to 10 s (891 irreducible k-points) on 4 vCPUs (AMD EPYC), summing to 29 s.", "Together these used 25 vCPU-minutes."]}}